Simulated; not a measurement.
{"material": "amorphous SiO₂/largely crystalline HfO₂ with an oxide layer of 75% Ac and 25% Y", "family": "dipole layers between amorphous silica and largely crystalline hafnia", "design": {"dopant": "Y", "codopant": "Ac", "share": 75}, "added_cations_1e14_per_cm2": {"Ac": 5.44, "Y": 1.81}, "method": "Learned potentials made this structure. NEP89 quenched the two films, and PET-MAD relaxed them, and then, with every mass set to 25 u, melted the middle of the stack at 5000 K, held it at 3200 K for 4.5 ps, cooled it to 1400 K in 9 ps and then to 100 K, and relaxed it. r²SCAN at 500 eV (PAW, Γ point, dipole correction) then relaxed it for up to 12 steps, towards 0.12 eV/Å. Atoms tagged 0 stayed where the potentials put them, and those tagged 2 moved as one body. The undoped stacks' and crystalline oxides' values were calculated beforehand in the DFT code, with the same PAW files. A threshold shift is the vacuum step of a blank, which is the same stack with a layer of HfO₂, less this stack's.", "check_against_measurements": "This method missed its check: for six elements, differences between mean shifts were 0.32 V off, where 0.25 was allowed and predicting no change gives 0.44. That supports a large change's direction, and not its size. The other quantities are unchecked. No measured shift was compared for Ac. Measured with Y alone, in other stacks: −0.14 V for 0.1 nm of its oxide, and −0.22 V for 0.7 nm (Zheng et al., IEEE Transactions on Electron Devices, 2022).", "limits": "There is no silicon channel, gate metal or fixed charge, and the layer was put at the interface by hand. The potentials have no explicit long-range electrostatics. PET-MAD's energies favour large dipoles more than r²SCAN's do, so it probably exaggerates differences between layers. The slab's free faces can set its gap. The melt's height is fixed by an assumed volume for each oxide, which the added thickness mostly repeats.", "note": "This is one small glass. Its step scatters from glass to glass by 0.6 to 1.2 V, depending on the layer, so only the mean of many is a prediction. A state's shares are as the DFT code divides it among the atoms, and another division would give other shares.", "zero_of_the_shifts": "The blank only adds HfO₂ to HfO₂, which should shift nothing, yet its vacuum step lies 0.26 ± 0.05 V from that of the stack with no layer, for an unknown cause. So the zero of these shifts is unsure by about that much, and those from the blank were mostly more negative than the measured ones.", "threshold_shift_of_all_cells_V": {"mean": -0.555, "standard_error": 0.07, "cells": 128, "mean_from_the_stack_with_no_layer": -0.291}, "r2SCAN": {"vacuum_step_hafnia_less_silica_eV": -1.39, "slab_gap_eV": 3.82, "highest_filled_state_shares": {"O": 0.94, "Si": 0.03, "Hf": 0.01, "Ac": 0.02, "Y": 0.01}, "lowest_empty_state_shares": {"O": 0.4, "Si": 0.0, "Hf": 0.6, "Ac": 0.0, "Y": 0.0}, "threshold_shift_V": -0.613, "largest_force_left_eV_per_angstrom": 0.263, "dopants": {"Ac": {"effective_coordination_number": 6.5, "oxygen_bond_angstrom": 2.581, "share_of_its_oxygens_on_Si": 0.54, "share_of_its_oxygens_on_Hf": 0.43}, "Y": {"effective_coordination_number": 4.79, "oxygen_bond_angstrom": 2.284, "share_of_its_oxygens_on_Si": 0.38, "share_of_its_oxygens_on_Hf": 0.38}}, "Si_O_Si_bridges": 42, "oxygens_on_one_Si": 12, "O_O_bonds": 0}, "structure_from_the_learned_potentials": {"cell_angstrom": [10.5, 10.5, 31.0], "elements": "O O Si O Si Si Si O O O O Si O O O O O O O Si O Si O Si O Si Si O O Si O Si O O O O O Si O O Si O Si Si O O Si O O O O Si Si O O O Si O Si O O O O O O O O Si O Si Si O Hf O O Hf O Hf O O Hf O Hf O O O O O Hf Hf O O Hf O O O O Hf O O Hf O O O O O O O Hf Hf O O O O Hf O Hf O Hf Hf O O Hf Hf Hf O O Hf O O Hf O Hf O O O O Hf O Hf O O O O O Ac Y O O Y Ac O Ac O O O O Ac O Ac O O Ac O", "tags": "01110001101101101001010101101101101111000100010111111011000110001001110122111111122221211221121121211211112212212122222112221121222221112211212111111111111111111111", "positions_angstrom": [[1.367, 3.552, 9.518], [9.997, 5.436, 12.471], [6.778, 5.064, 10.058], [5.801, 4.559, 15.066], [2.68, 0.043, 7.723], [1.785, 3.06, 8.022], [7.221, 2.867, 6.407], [3.762, 0.548, 12.724], [7.708, 0.326, 12.034], [1.906, 1.447, 7.955], [5.53, 0.752, 10.97], [3.182, 9.561, 12.403], [5.672, 4.278, 9.11], [0.825, 7.447, 11.547], [3.228, 8.707, 13.762], [3.459, 10.0, 9.069], [8.277, 3.946, 13.723], [0.466, 3.497, 7.097], [2.461, 7.602, 9.049], [8.995, 2.724, 14.506], [6.526, 1.433, 6.006], [1.441, 10.315, 16.738], [8.234, 2.994, 7.759], [6.715, 10.089, 11.013], [9.153, 5.465, 7.029], [3.426, 7.09, 13.997], [4.934, 3.275, 14.656], [6.089, 9.77, 7.24], [5.202, 2.652, 13.089], [4.587, 1.744, 11.891], [8.081, 5.749, 9.348], [8.803, 10.478, 13.164], [1.182, 2.597, 12.043], [5.876, 3.805, 6.62], [9.451, 1.456, 13.513], [6.36, 8.636, 11.76], [5.871, 6.18, 10.835], [1.025, 6.0, 12.23], [10.291, 7.312, 8.342], [7.688, 7.738, 7.817], [4.943, 3.433, 7.93], [5.227, 2.05, 15.709], [8.811, 6.591, 8.15], [9.366, 3.856, 6.877], [3.839, 0.305, 6.575], [3.751, 8.619, 11.214], [5.399, 0.698, 6.972], [2.012, 5.007, 11.438], [4.813, 6.807, 13.161], [1.949, 6.35, 13.574], [1.65, 9.947, 12.087], [8.373, 5.037, 12.541], [6.115, 7.048, 12.184], [5.242, 8.067, 9.03], [7.62, 4.316, 11.269], [10.398, 3.314, 15.11], [3.756, 8.474, 9.601], [8.5, 3.417, 5.487], [6.584, 8.789, 8.407], [3.573, 2.697, 11.008], [7.484, 6.403, 12.866], [1.533, 9.385, 7.426], [3.312, 3.668, 7.72], [7.314, 9.8, 9.456], [1.365, 3.614, 17.394], [0.505, 9.265, 9.819], [5.182, 1.82, 8.162], [0.493, 9.017, 11.416], [8.142, 2.136, 15.731], [2.04, 3.414, 11.004], [1.046, 8.33, 8.605], [9.762, 9.438, 12.347], [8.466, 9.584, 23.978], [4.968, 0.519, 25.506], [3.253, 4.095, 19.767], [1.436, 0.113, 20.154], [1.442, 9.304, 21.838], [5.116, 5.148, 19.761], [8.543, 6.721, 21.648], [0.21, 0.384, 15.824], [10.362, 2.784, 21.421], [10.213, 5.452, 23.697], [1.461, 4.332, 23.982], [3.216, 0.196, 23.694], [3.214, 5.443, 23.688], [3.206, 1.383, 19.812], [10.216, 0.201, 23.686], [7.061, 1.106, 20.365], [1.41, 5.329, 19.792], [6.716, 6.919, 25.079], [1.464, 0.518, 25.507], [2.815, 0.425, 16.154], [5.04, 0.116, 20.111], [1.461, 2.96, 25.456], [4.905, 1.546, 21.606], [1.478, 4.08, 21.785], [4.961, 2.961, 25.46], [8.468, 5.199, 19.897], [3.213, 2.917, 23.5], [3.392, 6.77, 15.551], [6.586, 2.732, 21.431], [8.463, 5.771, 25.513], [2.107, 6.244, 18.22], [1.486, 1.539, 21.605], [1.586, 6.776, 21.252], [8.484, 10.303, 17.767], [10.214, 8.174, 23.5], [6.715, 8.173, 23.496], [6.859, 7.914, 21.367], [10.215, 6.922, 25.085], [4.965, 5.77, 25.502], [4.261, 6.854, 20.37], [10.216, 2.925, 23.499], [8.478, 3.767, 21.715], [3.216, 6.916, 25.075], [3.215, 8.169, 23.491], [10.216, 1.668, 25.08], [6.717, 0.2, 23.689], [6.716, 1.666, 25.084], [3.214, 2.752, 21.359], [9.857, 1.269, 20.146], [8.466, 0.518, 25.506], [1.465, 9.583, 23.978], [3.215, 1.666, 25.084], [10.236, 7.804, 21.308], [3.178, 9.363, 19.823], [8.464, 8.213, 25.452], [3.161, 8.096, 21.413], [4.964, 8.211, 25.45], [8.467, 2.96, 25.454], [4.964, 4.328, 23.981], [6.716, 5.448, 23.69], [8.465, 4.335, 23.984], [5.163, 0.464, 18.18], [5.002, 9.147, 21.82], [10.324, 3.914, 19.758], [1.467, 8.212, 25.451], [4.966, 9.582, 23.978], [4.964, 4.11, 21.807], [8.464, 10.245, 19.777], [1.467, 5.77, 25.508], [8.442, 9.278, 21.733], [6.71, 2.921, 23.503], [6.653, 3.799, 19.774], [1.21, 8.714, 16.784], [6.497, 0.147, 16.2], [7.009, 5.864, 16.407], [8.3, 9.777, 14.521], [10.297, 9.207, 19.843], [9.464, 8.867, 16.241], [3.496, 2.458, 17.497], [5.128, 5.513, 17.842], [1.005, 5.659, 16.115], [6.251, 7.992, 16.558], [9.322, 6.767, 16.012], [6.648, 9.143, 19.783], [1.216, 0.59, 18.179], [1.632, 1.746, 14.119], [10.119, 6.424, 19.709], [9.804, 2.456, 17.599], [6.768, 6.383, 20.004], [3.288, 3.424, 14.871], [4.061, 7.732, 17.624], [8.363, 4.816, 17.956]]}, "structure_after_r2SCAN": {"cell_angstrom": [10.5, 10.5, 31.0], "elements": "O O Si O Si Si Si O O O O Si O O O O O O O Si O Si O Si O Si Si O O Si O Si O O O O O Si O O Si O Si Si O O Si O O O O Si Si O O O Si O Si O O O O O O O O Si O Si Si O Hf O O Hf O Hf O O Hf O Hf O O O O O Hf Hf O O Hf O O O O Hf O O Hf O O O O O O O Hf Hf O O O O Hf O Hf O Hf Hf O O Hf Hf Hf O O Hf O O Hf O Hf O O O O Hf O Hf O O O O O Ac Y O O Y Ac O Ac O O O O Ac O Ac O O Ac O", "tags": "01110001101101101001010101101101101111000100010111111011000110001001110122111111122221211221121121211211112212212122222112221121222221112211212111111111111111111111", "positions_angstrom": [[1.367, 3.552, 9.518], [10.026, 5.301, 12.462], [6.805, 5.018, 10.059], [5.784, 4.269, 14.939], [2.68, 0.043, 7.723], [1.785, 3.06, 8.022], [7.221, 2.867, 6.407], [3.654, 0.438, 12.632], [7.625, 0.31, 12.008], [1.906, 1.447, 7.955], [5.444, 0.619, 10.908], [3.153, 9.421, 12.418], [5.672, 4.278, 9.11], [0.744, 7.289, 11.426], [3.378, 8.601, 13.766], [3.459, 10.0, 9.069], [8.311, 3.816, 13.712], [0.466, 3.497, 7.097], [2.461, 7.602, 9.049], [8.993, 2.541, 14.465], [6.526, 1.433, 6.006], [1.255, 9.78, 16.478], [8.234, 2.994, 7.759], [6.673, 10.026, 10.994], [9.153, 5.465, 7.029], [3.492, 6.977, 13.957], [4.841, 3.032, 14.62], [6.089, 9.77, 7.24], [5.147, 2.458, 13.044], [4.513, 1.615, 11.829], [8.081, 5.749, 9.348], [8.731, 10.332, 13.074], [1.131, 2.422, 11.952], [5.876, 3.805, 6.62], [9.413, 1.281, 13.45], [6.378, 8.559, 11.744], [5.904, 6.135, 10.81], [1.034, 5.901, 12.207], [10.291, 7.312, 8.342], [7.688, 7.738, 7.817], [4.943, 3.433, 7.93], [5.144, 1.778, 15.663], [8.811, 6.591, 8.15], [9.366, 3.856, 6.877], [3.839, 0.305, 6.575], [3.728, 8.535, 11.202], [5.399, 0.698, 6.972], [2.035, 4.873, 11.493], [4.864, 6.682, 13.114], [1.98, 6.339, 13.511], [1.572, 9.684, 12.221], [8.406, 4.924, 12.535], [6.165, 6.965, 12.171], [5.242, 8.067, 9.03], [7.652, 4.238, 11.239], [10.393, 3.037, 15.128], [3.756, 8.474, 9.601], [8.5, 3.417, 5.487], [6.584, 8.789, 8.407], [3.541, 2.59, 10.935], [7.535, 6.307, 12.839], [1.533, 9.385, 7.426], [3.312, 3.668, 7.72], [7.314, 9.8, 9.456], [1.427, 3.386, 17.617], [0.505, 9.265, 9.819], [5.182, 1.82, 8.162], [0.439, 8.872, 11.387], [8.058, 1.943, 15.627], [2.016, 3.302, 11.0], [1.046, 8.33, 8.605], [9.631, 9.301, 12.187], [8.582, 8.799, 23.799], [5.084, -0.265, 25.326], [3.444, 3.416, 19.594], [1.53, -0.645, 19.963], [1.544, 8.559, 21.663], [5.312, 4.478, 19.584], [8.699, 5.984, 21.437], [0.079, 0.109, 15.712], [10.472, 2.031, 21.264], [10.329, 4.667, 23.517], [1.577, 3.548, 23.803], [3.332, -0.589, 23.514], [3.33, 4.658, 23.508], [3.33, 0.658, 19.659], [10.332, -0.584, 23.506], [7.1, 0.364, 20.196], [1.593, 4.553, 19.398], [6.831, 6.134, 24.899], [1.579, -0.267, 25.327], [2.651, -0.122, 15.88], [5.138, -0.59, 19.992], [1.577, 2.175, 25.277], [5.002, 0.847, 21.46], [1.61, 3.314, 21.623], [5.076, 2.177, 25.281], [8.676, 4.51, 19.768], [3.329, 2.133, 23.321], [3.524, 6.608, 15.494], [6.691, 2.018, 21.249], [8.578, 4.987, 25.333], [2.445, 5.868, 18.229], [1.603, 0.789, 21.394], [1.757, 6.025, 21.036], [8.468, 9.873, 17.652], [10.33, 7.39, 23.32], [6.83, 7.388, 23.316], [6.888, 7.134, 21.15], [10.331, 6.137, 24.905], [5.08, 4.985, 25.322], [4.781, 6.153, 20.636], [10.332, 2.14, 23.319], [8.567, 3.035, 21.586], [3.331, 6.132, 24.896], [3.33, 7.384, 23.312], [10.332, 0.883, 24.901], [6.832, -0.584, 23.509], [6.831, 0.881, 24.904], [3.325, 2.049, 21.187], [9.899, 0.522, 20.052], [8.582, -0.267, 25.327], [1.58, 8.798, 23.798], [3.331, 0.882, 24.905], [10.396, 7.048, 21.085], [3.296, 8.593, 19.663], [8.58, 7.429, 25.272], [3.276, 7.312, 21.246], [5.08, 7.426, 25.27], [8.582, 2.175, 25.274], [5.08, 3.544, 23.802], [6.831, 4.663, 23.511], [8.581, 3.55, 23.804], [5.137, -0.381, 17.98], [5.101, 8.534, 21.677], [10.37, 3.174, 19.663], [1.583, 7.427, 25.271], [5.082, 8.798, 23.798], [5.102, 3.374, 21.652], [8.536, 9.53, 19.62], [1.583, 4.986, 25.328], [8.502, 8.521, 21.556], [6.826, 2.136, 23.323], [6.74, 3.06, 19.575], [0.877, 8.207, 16.42], [6.55, -0.07, 16.053], [7.275, 5.217, 16.256], [8.195, 9.517, 14.344], [10.384, 8.482, 19.644], [9.05, 8.188, 16.034], [3.386, 1.733, 17.405], [5.352, 5.034, 17.729], [1.182, 5.429, 16.064], [6.876, 7.476, 16.414], [9.36, 6.134, 15.759], [6.696, 8.382, 19.585], [1.277, -0.052, 18.017], [1.538, 1.47, 14.042], [10.302, 5.711, 19.462], [9.795, 1.92, 17.499], [7.009, 5.664, 19.736], [3.207, 3.176, 14.834], [4.536, 7.298, 17.564], [8.527, 4.136, 17.818]]}, "run_times": ["melt and quench of 2 cells with the learned potential PET-MAD, 64 runs (164 atoms): 2,298 to 8,428 s each on 4 vCPUs (AMD EPYC, Intel Xeon).", "r²SCAN relaxation, 128 runs (164 atoms): 363 to 3,059 s each on 16 vCPUs (AMD EPYC, Intel Xeon).", "HSE06 single point, 4 runs (164 atoms): 1,008 to 1,417 s each on 16 vCPUs (AMD EPYC, Intel Xeon)."]}